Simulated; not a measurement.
{"step": "Ni(dmap)* + H* → Ni* + Hdmap*", "abbreviations": {"Hdmap": "1-dimethylamino-2-propanol, C5H13NO", "dmap": "1-dimethylamino-2-propoxide, C5H12NO"}, "face": "NiSi(010)", "about": "Part of a network of reactions for the thermal atomic layer deposition of NiSi on itself. The slab was cut from the crystal at rev-vdW-DF2's lattice (a = 5.156, b = 3.364, c = 5.600 Å), and is 6.7 Å thick, with its lowest 40% of atoms held and Ni and Si outermost. In rev-vdW-DF2 its surface energy is 16% above that of the lowest face that was tried, (111), at chemical potentials midway between those of the film's equilibria with its two neighbouring solids. In rev-vdW-DF2's tests of this slab with Cl, CO and an adatom, a finer k-mesh than the energies' moved an energy of adsorption by up to 0.01 eV (0.9%), a wider cell (where the site was the same) by 0.05 eV (3.9%), and more held layers by 0.03 eV (2.3%), where the percentages are of those energies' mean size. Large adsorbates in the wide cell also shift the top atoms sideways, by up to 0.5 Å, which those tests don't cover. ", "method": "Plane-wave PAW DFT in our DFT code. rev-vdW-DF2 made the structures and vibrations, from starts that learned potentials proposed, and r²SCAN+rVV10, optB88-vdW and RPBE are single points on those structures. optB88-vdW is close kin to rev-vdW-DF2, so their agreement shows little, and RPBE has no dispersion, so it binds large fragments too weakly. A star marks what is adsorbed. Each fragment is alone in its cell on a clean face, where a film that grows is crowded and rough. Energies are electronic, with no zero-point energy unless they say so. The slab is Ni40Si40, with its lowest 32 atoms held, in a cell of 1.16 nm² by 25 Å, with a dipole correction. Its k-mesh is 2×2 shifted for structures and 3×3 shifted for energies, which are extrapolated from a Gaussian smearing of 0.2 eV. Each energy had a search for lower electronic states. rev-vdW-DF2's also tested for a magnet, and the other methods have spin only where it found one. Wavenumbers are with the slab held still, so by the reduced mass the stretch of a bond to one of its atoms is too low, by up to about half where that atom is much the lighter. Reactants and products are each at their lowest found, and apart, from runs that aren't among those timed here. Atoms count as bonded within 1.22 times the sum of their covalent radii plus 0.1 Å, and hollows of different stacking aren't told apart.", "search": "The learned potential PET-MAD began 32 scans, and refined the lowest, which it also tried at 24 other places. Another learned potential climbed from 32 copies of the lowest tops. DFT tried 2 of the lowest paths, and a lower one may exist. Moves between sites and conformers are taken to be faster than the step. One calculator jumped between all these structures, which is the likely cause of any warning on its trajectory's energy.", "known_errors": ["Against 15 barriers of small molecules on Ru, Rh, Ir and NiAl, derived from measurements (three are those of functionals that match molecular beams, one of them RPBE), the mean absolute error was 0.41 eV (46% of the mean size) in rev-vdW-DF2, 0.50 (55%) in r²SCAN+rVV10, 0.35 (39%) in optB88-vdW and 0.16 (18%) in RPBE. On average rev-vdW-DF2 put the 7 from the gas 0.56 eV (77%) too low, the 5 splittings on the surface 0.29 eV (31%) too low and the 3 recombinations 0.28 eV (22%) too high. In rev-vdW-DF2, 29 differences between them of over 0.2 eV (0.87 on average) were 58% off, and 86% had the right sign. So rev-vdW-DF2 missed our pass mark (0.2 eV and 25%, with differences under 50% off and 85% right in sign). RPBE met it. Trends between faces are barely tested. No measured case had a halogen, a precursor or a large ligand, or was on Mo or a silicide.", "In all 26 whole reactions that were checked against tabulated enthalpies (of metal halides, carbonyls and RuO₄), all four methods put the way from the gaseous precursor to the film too far uphill, by a mean 1.6 to 1.9 eV a molecule (47% to 57% of the mean size). Their spread doesn't show this error, and how it's shared among the steps is unknown.", "A random 162 steps were searched again on PET-MAD alone, about three times as hard and from another seed. In rev-vdW-DF2 its top was over 0.1 eV lower (about 14% of a typical barrier) in 24, and that much higher in 11. Only 10 of the lower ones were converged saddles that lead to the products, and those were at most 0.5 eV lower.", "As a test of the program alone, VASP made r²SCAN+rVV10 single points on the same structures for 1099 steps of smaller fragments without spin. Its barriers differed from our DFT code's by a mean 0.004 eV (0.6% of their mean size), and by at most 0.03."], "outcome": "On the lowest proposed path DFT couldn't converge this step's saddle, so the barrier is only an estimate, which may be too high or too low. The top is no stationary point: DFT relaxed it with its reacting coordinates held where PET-MAD's path was highest, and with springs on any other bond within the adsorbate that was about to part. An earlier saddle, 0.37 eV lower in rev-vdW-DF2, changes how the reactants are bound, and this top is from a further search that began beyond it. ", "reaction_energy_eV": {"rev-vdW-DF2": 1.52, "r²SCAN+rVV10": 1.71, "optB88-vdW": 1.58, "RPBE": 1.52, "range": "0.19 eV, 12% of their mean size (0.19 eV without RPBE)", "signs": "agree"}, "in_rev-vdW-DF2": {"apart": {"Ni(dmap)*": "Ni to 4 Ni and 3 Si; O to 1 Si", "H*": "H to 1 Si", "Ni*": "Ni to 4 Ni and 3 Si", "Hdmap*": "O to 1 Si; N to 1 Ni"}, "at_the_top": {"bonds_to_the_slab_Å": {"Ni1–Si(s)": [2.18, 2.18, 2.32], "Ni1–Ni(s)": [2.38, 2.57, 2.58, 2.62], "O8–Si(s)": [1.87]}, "own_bonds_Å": {"C2–C6": 1.52, "C6–O8": 1.49, "C6–C9": 1.52, "C9–N12": 1.46, "N12–C13": 1.46, "N12–C17": 1.46}, "bader_charge_e": -0.5, "bader_charges_e": {"Ni1": -0.36, "C2": 0.02, "C6": 0.4, "O8": -1.25, "C9": 0.33, "N12": -0.95, "C13": 0.31, "C17": 0.32}, "work_function_eV": {"clean": 5.01, "with_it": 3.66}, "d_band_centre_of_the_bonded_atoms_when_clean_eV": -2.02, "largest_move_of_a_slab_atom_Å": 0.28, "wavenumbers_cm-1": "28i 50 55 97 127 129 153 179 185 203 220 223 242 265 288 322 347 363 393 437 502 537 762 819 896 910 1017 1019 1030 1068 1078 1120 1132 1161 1218 1246 1266 1295 1349 1362 1371 1389 1407 1418 1424 1430 1432 1440 1445 1447 2803 2812 2837 2847 2929 2943 2970 2970 2982 3011 3014 3017 3025"}}, "run_times": ["a search for a fragment's poses with the learned potential PET-MAD (100 atoms): 934 s on 16 vCPUs (AMD EPYC).", "a search for a step's saddles with the learned potential PET-MAD, 2 runs (101 atoms): 2,530 to 3,512 s each on 16 vCPUs (AMD EPYC, Intel Xeon).", "rev-vdW-DF2 search for a saddle and its ends in our DFT code, with the learned potential PET-MAD choosing the steps, 2 runs (101 atoms): 1,893 to 4,038 s each on 16 vCPUs (Intel Xeon).", "rev-vdW-DF2 relaxation of a slab in our DFT code (80 atoms): 40 s on 16 vCPUs (Intel Xeon).", "rev-vdW-DF2 single point on a slab in our DFT code, with a search for lower electronic states, 3 runs (80 to 101 atoms): 38 to 545 s each on 16 vCPUs (AMD EPYC, Intel Xeon).", "r²SCAN+rVV10 single point on a slab in our DFT code, with a search for lower electronic states, 2 runs (80 to 101 atoms): 258 to 477 s each on 16 vCPUs (Intel Xeon).", "optB88-vdW single point on a slab in our DFT code, with a search for lower electronic states, 2 runs (80 to 101 atoms): 35 to 103 s each on 16 vCPUs (AMD EPYC, Intel Xeon).", "RPBE single point on a slab in our DFT code, with a search for lower electronic states, 2 runs (80 to 101 atoms): 28 to 46 s each on 16 vCPUs (AMD EPYC).", "searches for saddles and their ends with a learned potential, and not DFT (101 atoms): 20 s on one shared H100.", "rev-vdW-DF2 force constants of an adsorbate by finite differences in our DFT code, 4 runs (101 atoms): 510 to 872 s each on 16 vCPUs (AMD EPYC, Intel Xeon)."]}